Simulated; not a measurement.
{"material": "amorphous Si₅₇La₄₃ oxynitride with 12% N", "family": "silicate, aluminate and oxynitride glasses", "design": {"Al": 0, "Mg": 0, "Sr": 0, "La": 43, "Y": 0, "Sc": 0, "Ta": 0, "Ti": 0, "nitrogen": 12}, "nominal_atomic_percent": {"Si": 21.24, "La": 16.02, "O": 55.21, "N": 7.53}, "method": "A learned potential (a NEP fitted to r²SCAN) cooled 16 melts of about 400 atoms from 3806 K at 7 K/ps in LAMMPS. Anions were kept from pairing in the melts, and any percentage of N in the name is of the anions. The densities and neighbours are the potential's, at 300 K, over the 16 that stayed amorphous. The mean coordination counts the anions around a cation, which lie within 3.2 Å of La and 2.1 Å of Si, or 0.1 Å more for nitrogen. The neighbours are counted in the same way. The rest are means over small cells, which the potential quenched faster. r²SCAN in the DFT code relaxed the atoms without spin, in a cell whose volume the potential had set, and HSE06 was run on the result. A gap lies between a cell's highest filled and lowest empty levels at Γ, so tail and defect states count. The formation energy is from the elements' crystals and O₂ and N₂ molecules, with no correction. The quench is many orders of magnitude faster than any real melt's, and the glass has no hydrogen or pores, so a deposited film may be denser or lighter. This composition may crystallise, unmix or lose nitrogen when it is really melted.", "check_against_measurements": {"summary": "This method's density was compared with 56 measurements on bulk silicate, aluminate and oxynitride glasses, of which 23 were new after the potential's last refit. It was 4% low on average and 11% low at worst, in the only glass with Ta, and a change between two glasses was off by 3.7% (root mean square). Only one glass had Ti, and every one with nitrogen also had Mg, Sr, Sc, Y or La. The number density is the same quantity over the known mean mass, so it has the same errors. No deposited film was compared, and nor was any gap, formation energy or coordination number.", "properties": {"density": {"bar": "met", "least_change_taken_as_resolved": "8%"}, "number density": {"bar": "met", "least_change_taken_as_resolved": "8%"}}}, "density_g_per_cm3": {"mean": 4.376, "standard_error": 0.012}, "atoms_per_nm3": {"mean": 69.159, "standard_error": 0.195}, "mean_coordination": {"mean": 5.412, "standard_error": 0.011}, "formation_energy_ev_per_atom": {"mean": -3.047, "standard_error": 0.011}, "r2scan_gap_ev": {"mean": 3.92, "standard_error": 0.087}, "hse06_gap_ev": {"mean": 4.992, "standard_error": 0.083}, "each_glass_density_g_per_cm3": [4.369, 4.319, 4.317, 4.406, 4.352, 4.326, 4.429, 4.372, 4.412, 4.41, 4.33, 4.446, 4.421, 4.424, 4.391, 4.291], "neighbours": {"La": {"O": {"number": 6.585, "distance_angstrom": 2.578}, "N": {"number": 0.698, "distance_angstrom": 2.72}}, "Si": {"O": {"number": 3.221, "distance_angstrom": 1.643}, "N": {"number": 0.779, "distance_angstrom": 1.71}}}, "small_cells": {"asked": 6, "relaxed": 6, "with_hse06": 6, "whose_relaxation_ended_early": 0, "with_crystalline_order": 0}, "run_times": ["a learned potential's quench at 7 K/ps in LAMMPS, 4 melts to a run, 4 runs (400 atoms): 4,101 to 4,192 s each on 4 vCPUs (AMD EPYC).", "a learned potential's quench of 6 small cells in LAMMPS (78 atoms): 167 s on 4 vCPUs (AMD EPYC).", "r²SCAN relaxation, 6 runs (78 to 83 atoms): 25 to 54 s each on 16 vCPUs (AMD EPYC, Intel Xeon).", "r²SCAN single point, 6 runs (78 to 83 atoms): 7 to 11 s each on 16 vCPUs (AMD EPYC, Intel Xeon).", "HSE06 single point, 6 runs (78 to 83 atoms): 14 to 46 s each on 16 vCPUs (AMD EPYC, Intel Xeon)."]}